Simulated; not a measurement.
{"formula": "Ni3Si", "space_group": "Pm-3m", "property": "the elastic constants, and the bulk, shear and Young's moduli", "method": {"name": "small strains, starting from the crystal as relaxed in r²SCAN", "program": "our DFT code", "run_in": "r²SCAN", "as_run": ["Our DFT code strained the relaxed crystal, in r²SCAN."], "in_general": "The cell is strained slightly along each independent direction, its atoms are relaxed, and the elastic constants are read from the stresses, in the ground state's own method and magnetic order. The moduli are Hill's means for a dense polycrystal at 0 K. They say how a perfect crystal gives at first, and nothing of when it yields or breaks. Our DFT code, VASP or ABINIT gives the forces and stresses, and our own scripts fit the constants to them. Outside our DFT code they also relax the atoms, and they correct VASP's stress for its cutoff."}, "notes": ["Our DFT code strained the relaxed crystal, in r²SCAN."], "structure": {"cell": {"a": 3.464}, "sites": [["Ni", "3c", 0, 0.5, 0.5], ["Si", "1a", 0, 0, 0]], "relaxed_in": "r²SCAN", "starting_structure": "a calculated one from the Materials Project"}, "values": {"bulk_modulus_in_GPa": 241, "shear_modulus_in_GPa": 117, "Young's_modulus_in_GPa": 303}, "notes_on_the_results": {"notes": ["Elastic constants in GPa (atoms relaxed under strains of about 2%): C₁₁ = 349, C₁₂ = 187, C₄₄ = 150.", "A polycrystal, by Hill's mean: bulk modulus 241 GPa, shear modulus 117 GPa, Young's modulus 303 GPa, Poisson's ratio 0.29."]}, "run_times": {"this_calculation": ["Our DFT code, r²SCAN relaxation in a fixed cell for the elastic constants, 2 runs (4 atoms, 21×21×21 k-mesh, 1 step): 26 to 29 s each on 16 vCPUs (Intel Xeon)."]}}